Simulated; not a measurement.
{"formula": "Cs3TeF", "space_group": "Pm-3m", "property": "effective masses", "method": {"name": "r²SCAN+rVV10 without spin–orbit coupling or phonons, as the bare bands' conductivity masses, averaged over each edge's carriers at 300 K", "program": "The DFT code and BoltzTraP2 26.3.1", "known_error": "In our tests against HSE06 with spin–orbit coupling, r²SCAN's mean masses were 8% off for the electrons of 12 semiconductors and 13% off for the holes of nine, which were mostly too light."}, "notes": ["The distance to the next band is the least at one k-point, among the states within 0.1 eV of the edge.", "Spin–orbit coupling on its heavy atoms can change the masses markedly.", "Spin–orbit coupling splits a degenerate valence top, and in our tests on nine cubic crystals made the holes' density-of-states mass 1.8 times lighter.", "The remaining notes are on the crystal's structure and ground state.", "The gap in r²SCAN+rVV10 is typically 20 to 30% too narrow, by our tests.", "With spin–orbit coupling a gap in r²SCAN+rVV10 is usually too narrow, so it needn't be nearer the real one than the gap without."], "structure": {"cell": {"a": 5.775}, "sites": [["Cs", "3c", 0, 0.5, 0.5], ["Te", "1a", 0, 0, 0], ["F", "1b", 0.5, 0.5, 0.5]], "relaxed_in": "r²SCAN+rVV10", "starting_structure": "a calculated one from the Alexandria database"}, "values": {"electron_mass_mₑ": 0.45, "electron_density_of_states_mass_mₑ": 0.7, "effective_density_of_conduction_states_at_300_K_per_cm3": 1.5e+19, "conduction_bottom_at": "Γ", "distance_to_the_next_conduction_band_eV": 0.0, "hole_mass_mₑ": 1.2, "hole_density_of_states_mass_mₑ": 2.2, "effective_density_of_valence_states_at_300_K_per_cm3": 8e+19, "valence_top_at": "Γ", "distance_to_the_next_valence_band_eV": 0.0}, "ground_state": {"method": "r²SCAN+rVV10", "program": "dft", "energy_above_hull_meV_per_atom": 0, "magnetic_order": "none"}, "notes_on_the_results": {"notes": ["Two bands meet at the conduction bottom, to within 5 meV.", "Three bands meet at the valence top, to within 5 meV."]}, "run_times": {"this_property": ["r²SCAN+rVV10 single point with band energies, 4 runs (5 atoms, 54 k-points): from 5 s (bands at 19 k-points) to 11 s (bands at 139 k-points) on 4 vCPUs (Intel Xeon), summing to 32 s.", "r²SCAN+rVV10 single point with band energies, 2 runs (5 atoms, 54 k-points, bands at 320 k-points): 6 to 7 s each on 16 vCPUs (Intel Xeon).", "BoltzTraP2, band interpolation and Boltzmann transport (5 atoms, 6 bands, 250 irreducible k-points): 6 s on 4 vCPUs (AMD EPYC).", "Together these used 6.0 vCPU-minutes."]}}